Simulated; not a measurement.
{"formula": "La2CuGa", "space_group": "P4/mmm", "property": "orbital make-up of the electronic states", "method": {"name": "r²SCAN, with Löwdin's projections of the states", "program": "our DFT code", "known_error": "In our tests on 61 crystals, our DFT code and VASP agreed within 0.05 eV on a centre and 1 point on a share nine times in ten, but another choice of orbitals often changes a share by 10 to 60% of itself, and typically moves a centre by 0.1 eV, or by 0.3 for an early metal's d and 0.7 for a metal's p."}, "notes": ["Our DFT code projects the states on free atoms' orbitals, made orthogonal by Löwdin's method, and our own script averages over energy, so counts and shares are approximate.", "A shell's centre is the mean energy of the middle 80% of its filled states, over all its element's atoms, and its marks are the means around their 10% and 90% points. Its count includes its share of the bonds, so a formally empty shell has one too.", "Energies are from the Fermi level, and states are counted down to −12 eV, or −17 for La 5d, Ga 4s and Ga 4p. A shell may have gaps between its marks, so its centre is a mean and needn't be a level. Weight in a distant band can pull a mark far out, and the centre too.", "Densities of states are of both spins, and are converged to about 5%, except beside narrow peaks and in dips. Those at the Fermi level are averaged over about 0.1 eV, so beside a steep edge they take in its tail.", "The rest of the states lies in shells that aren't named, such as most elements' outer s, or in no orbital, as between the atoms. Most metals' empty p shells aren't projected on, so their neighbours' counts and shares take in part of that weight.", "The d shell of La is wide enough to take in part of the neighbours' states, so its weight in the filled states and at the Fermi level can be too high.", "The f shell of La is empty in the free atom, so its count is mixed in from other states, and its weight in the filled states and at the Fermi level depends much on the projection."], "caution": "The crystal's structure or ground state is in some doubt; see the notes after the results.", "structure": {"cell": {"a": 3.676, "c": 7.565}, "sites": [["La", "2g", 0, 0, 0.2436], ["Cu", "1c", 0.5, 0.5, 0], ["Ga", "1d", 0.5, 0.5, 0.5]], "relaxed_in": "r²SCAN", "starting_structure": "a calculated one from the Alexandria database"}, "values": {"filled_shells": {"La 5d": {"electrons_per_atom": 2.3, "centre_eV": -1.81, "lower_mark_eV": -4.8, "upper_mark_eV": -0.2}, "La 4f": {"electrons_per_atom": 0.2, "centre_eV": -1.23, "lower_mark_eV": -3.5, "upper_mark_eV": -0.2}, "Cu 3d": {"electrons_per_atom": 9.7, "centre_eV": -2.96, "lower_mark_eV": -3.2, "upper_mark_eV": -2.6}, "Ga 4s": {"electrons_per_atom": 1.2, "centre_eV": -5.92, "lower_mark_eV": -6.6, "upper_mark_eV": -4.0}, "Ga 4p": {"electrons_per_atom": 1.9, "centre_eV": -1.43, "lower_mark_eV": -3.5, "upper_mark_eV": -0.4}}, "states_at_the_fermi_level_per_eV_per_atom": 0.79, "mean_states_per_eV_per_atom_in_ranges_from_the_fermi_level": {"−1.5 to 0 eV": 0.73, "−0.3 to 0 eV": 0.81, "0 to 0.3 eV": 0.8, "0 to 1.5 eV": 1.08}, "shares_at_the_fermi_level_percent": {"La 5d": 62, "Ga 4p": 16, "La 4f": 7, "Cu 3d": 4, "Ga 4s": 1, "the rest": 10}, "states_at_the_fermi_level_per_eV_per_atom_of_its_element": {"La 5d": 0.97, "La 4f": 0.11, "Cu 3d": 0.13, "Ga 4s": 0.037, "Ga 4p": 0.49}}, "ground_state": {"method": "r²SCAN", "program": "our DFT code", "energy_above_hull_meV_per_atom": 76, "magnetic_order": "ferromagnetic", "kind_of_order_is_decided_in_this_method": false}, "notes_on_the_results": {"notes": ["Within 1.5 eV of the Fermi level the density of states, per eV and atom and averaged over about 0.1 eV, is highest (1.95) at +1.30 eV. Within 1.5 eV of the Fermi level it is lowest (0.38) at +0.70 eV.", "The remaining notes are on the crystal's structure and ground state.", "Another structure of this formula, one from Alexandria in space group Pmmn, lies 34 meV per atom below the crystal.", "DFT often gives a metal weak moments that the real one lacks, so this one's may not be real."]}, "run_times": {"this_property": ["Our DFT code, r²SCAN single point with density of states (4 atoms, 500 k-points, 2,916-point k-mesh for the density of states, spin-polarised): 27 s on 16 vCPUs (Intel Xeon)."]}}